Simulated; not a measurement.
{"formula": "Na2ErScTe4", "space_group": "P2/m", "property": "band gap", "method": {"name": "HSE06, without phonons or spin–orbit coupling, but for the values that name the coupling", "program": "our DFT code", "known_error": "In our tests on six semiconductors with 4f electrons in the core, HSE06's gap was narrower than the measured one, mostly an edge of absorption, by 0.35 eV on average and by up to 0.6."}, "notes": ["Real 4f levels can lie within the gap, and absorb light below it.", "The remaining notes are on the crystal's structure and ground state.", "Er is calculated as trivalent, with its 4f electrons held in the core, so their moment and levels are left out. Its PAW file is pslibrary's, regenerated with an added f projector that was set by agreement with VASP.", "The ground state's values with spin–orbit coupling are our DFT code's without it, plus the changes that VASP finds in r²SCAN, since our DFT code can't add it with our PAW files that hold 4f electrons in the core."], "caution": "The crystal's structure or ground state is in some doubt; see the notes after the results.", "values": {"band_gap_eV": 1.57, "gap_type": "direct", "valence_top_at": "Γ", "conduction_bottom_at": "Γ", "least_direct_gap_eV": 1.57, "band_gap_with_spin_orbit_eV": 1.27, "least_direct_gap_with_spin_orbit_eV": 1.27}, "structure": {"cell": {"a": 7.423, "b": 4.29, "c": 7.811, "beta": 108.45}, "sites": [["Na", "1a", 0, 0, 0], ["Na", "1e", 0.5, 0.5, 0], ["Er", "1f", 0, 0.5, 0.5], ["Sc", "1g", 0.5, 0, 0.5], ["Te", "2m", 0.2511, 0, 0.7305], ["Te", "2n", 0.266, 0.5, 0.2745]], "relaxed_in": "r²SCAN+rVV10", "starting_structure": "a calculated one from the Alexandria database"}, "ground_state": {"method": "r²SCAN+rVV10", "program": "our DFT code", "energy_above_hull_meV_per_atom": 5, "band_gap_eV": 1.14, "band_gap_with_spin_orbit_eV": 0.84, "magnetic_order_without_4f_moments": "none"}, "notes_on_the_results": {"notes": ["The gap with spin–orbit coupling is HSE06's, less the 0.30 eV that the coupling takes from the gap in VASP's r²SCAN on this structure. That is only an estimate, and may be too wide, since VASP's band edges weren't searched for. The least direct gap with it is estimated in the same way. The coupling can't be added in our DFT code, since our PAW files with 4f electrons in the core are only scalar-relativistic.", "The remaining notes are on the crystal's structure and ground state.", "The ground state's band edges weren't searched for again with spin–orbit coupling, so its gap with that may be too wide."]}, "run_times": {"this_property": ["Our DFT code, HSE06 single point with band energies (8 atoms, 72 k-points, bands at 5 k-points): 2.5 min on 16 vCPUs (Intel Xeon)."]}}